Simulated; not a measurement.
{"formula": "Ti3Pd4Zn4", "space_group": "Immm", "property": "relaxed structure and formation energy", "method": {"name": "r²SCAN", "program": "dft", "known_error": "On alloys and other crystals with few anions or none in our tests, it missed measured formation enthalpies by 0.05 eV per atom and volumes by 1.5% on average. Its competing phases and elements may have used any of our builds. Put on one zero, their energies agreed within 0.13 meV per atom in nine of ten, but about one magnetic run in fifty ended in another state."}, "notes": ["The hull is built from a list of measured and predicted phases of these elements, in the same method. Most of those were relaxed by a learned potential and then loosely by DFT, which in a few left the potential's cell as it was.", "In our tests the cohesive energies of 22 transition metals missed by 0.4 eV per atom on average, and a compound carries its elements' errors in proportion.", "The states at the Fermi level are averaged over about 0.1 eV.", "A label such as Ti1 counts that element's sites, in the structure's order.", "The formation energy is relative to ω-Ti (lower in r²SCAN than its usual form), fcc Pd (ferromagnetic in r²SCAN, unlike the real metal; the moments lower that metal by about 10 meV per Pd atom) and hcp Zn.", "Our list of phases has no other structure of this formula, so none was compared."], "caution": "Some of these results are doubtful; see the notes after them.", "structure": {"cell": {"a": 3.191, "b": 3.302, "c": 30.856}, "sites": [["Ti", "2a", 0, 0, 0], ["Ti", "4i", 0, 0, 0.3625], ["Pd", "4i", 0, 0, 0.1829], ["Pd", "4i", 0, 0, 0.4532], ["Zn", "4i", 0, 0, 0.0907], ["Zn", "4i", 0, 0, 0.2717]], "relaxed_in": "r²SCAN", "before_relaxation": {"source": "a calculated one from the Alexandria database", "space_group": "Immm", "cell": {"a": 3.202, "b": 3.359, "c": 31.017}, "sites": [["Ti", "2a", 0, 0, 0], ["Ti", "4i", 0, 0, 0.3627], ["Pd", "4i", 0, 0, 0.182], ["Pd", "4i", 0, 0, 0.4532], ["Zn", "4i", 0, 0, 0.0908], ["Zn", "4i", 0, 0, 0.2719]]}}, "values": {"formation_energy_eV_per_atom": -0.502, "energy_above_hull_meV_per_atom": 38, "cohesive_energy_eV_per_atom": 3.81, "band_gap_eV": 0.0, "states_at_fermi_level_per_eV_per_atom": 0.23, "unenhanced_sommerfeld_coefficient_mJ_per_K2_per_mol_of_atoms": 0.55, "density_g_per_cm3": 8.49, "volume_Å3_per_atom": 14.78, "magnetic_order": "antiferromagnetic", "kind_of_order_is_decided_in_this_method": true, "net_moment_μB_per_formula_unit": 0.0, "dimensions_of_bonding": 3, "is_polar": false, "nearest_neighbours_Å": {"Zn–Zn": 2.66, "Pd–Zn": 2.67, "Ti–Pd": 2.69}, "neighbours": {"Ti1": "8 Pd at 2.71 Å, 2 Zn at 2.80 Å and 4 Ti (2 at 3.19 and 2 at 3.30 Å)", "Ti2": "5 Pd (4 at 2.69 and 1 at 2.80 Å), 5 Zn (4 at 2.71 and 1 at 2.80 Å) and 4 Ti (2 at 3.19 and 2 at 3.30 Å)", "Pd1": "6 Zn (4 at 2.69, 1 at 2.74 and 1 at 2.84 Å) and 4 Ti at 2.69 Å", "Pd2": "4 Zn at 2.67 Å, 5 Ti (4 at 2.71 and 1 at 2.80 Å) and 1 Pd at 2.89 Å", "Zn1": "5 Pd (4 at 2.67 and 1 at 2.84 Å) and 5 Ti (4 at 2.71 and 1 at 2.80 Å)", "Zn2": "4 Zn at 2.66 Å, 5 Pd (4 at 2.69 and 1 at 2.74 Å) and 1 Ti at 2.80 Å"}, "lowest_mixture_of_other_formulas": [{"formula": "TiPd2Zn", "space_group": "I4/mmm", "share_of_atoms": 0.727, "formation_energy_eV_per_atom": -0.634, "structure_is_from": "Alexandria"}, {"formula": "TiZn2", "space_group": "P6_3/mmc", "share_of_atoms": 0.273, "formation_energy_eV_per_atom": -0.29, "structure_is_from": "the Materials Project"}], "energy_above_that_mixture_meV_per_atom": 38}, "notes_on_the_results": {"notes": ["DFT reaches this structure both by itself and after a learned potential has taken the relaxation's first steps. No distortion of lower symmetry was looked for, except any that an order of spins or orbitals brings, so the crystal may be unstable against one.", "The relaxed crystal is itself among the listed phases, one from Alexandria.", "DFT often gives a metal weak moments that the real one lacks, so this one's may not be real.", "Its electrons could fill whole bands, but these overlap the next by at least 1.04 eV."]}, "run_times": {"relaxation_and_ground_state": ["The learned potential PET-MAD, first guess at the structure, which DFT may not use (11 atoms): 13 s on 4 vCPUs (Intel Xeon).", "r²SCAN single point, 20 runs: from 7 s (11 atoms, 192 k-points, light settings) to 6.1 min (22 atoms, 196 k-points, spin-polarised, light settings) on 4 vCPUs, summing to 26 min.", "r²SCAN single point, 7 runs (spin-polarised): from 16 s (22 atoms, 96 k-points, light settings) to 9.1 min (44 atoms, 400 k-points) on 16 vCPUs (AMD EPYC), summing to 19 min.", "r²SCAN single point, 3 runs (spin-polarised): from 4 s (22 atoms, 324 k-points) to 8 s (44 atoms, 100 k-points, light settings) on one H100 GPU, summing to 20 s.", "r²SCAN relaxation (11 atoms, 240 k-points, spin-polarised, 7 steps): 3.2 min on 16 vCPUs (AMD EPYC).", "r²SCAN relaxation, 3 runs (spin-polarised): from 3.1 min (22 atoms, 160 k-points, 3 steps) to 15 min (44 atoms, 60 k-points, 8 steps) on one H100 GPU, summing to 30 min.", "r²SCAN relaxation (44 atoms, 60 k-points, spin-polarised, 5 steps): 40 min on 32 vCPUs (AMD EPYC).", "r²SCAN relaxation, 3 runs (11 atoms): from 23 s (240 k-points, 7 steps) to 3.4 min (576 k-points, spin-polarised, 5 steps) on 4 vCPUs (Intel Xeon 6975P-C), summing to 4.3 min.", "r²SCAN relaxation, 9 runs (spin-polarised): from 28 s (11 atoms, 240 k-points, 6 steps) to 5.8 min (44 atoms, 60 k-points, 8 steps) on 16 vCPUs (AMD EPYC), summing to 18 min.", "r²SCAN single point, 3 runs (22 atoms, 120 k-points, spin-polarised, light settings): 1.9 to 5.0 min each on 4 vCPUs, summing to 12 min.", "r²SCAN single point, 2 runs (spin-polarised, light settings): 50 s (22 atoms, 200 k-points) and 6.8 min (44 atoms, 144 k-points) on 16 vCPUs (AMD EPYC).", "r²SCAN single point (44 atoms, 160 k-points, spin-polarised): 5.4 min on one H100 GPU.", "r²SCAN single point, 4 runs (spin-polarised): from 7.9 min (22 atoms, 320 k-points) to 57 min (44 atoms, 168 k-points) on 32 vCPUs (Intel Xeon), summing to 2.2 h.", "r²SCAN single point, out of memory (44 atoms, 168 k-points, spin-polarised): 4 s on 32 vCPUs (AMD EPYC).", "r²SCAN single point with band energies (22 atoms, 324 k-points, bands at 203 k-points, spin-polarised): 76 s on 16 vCPUs (AMD EPYC).", "Together these used 109 vCPU-hours and 35 min of an H100."]}}